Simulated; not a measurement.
{"material": "amorphous SiO₂/largely crystalline HfO₂ with an oxide layer of 50% Be and 50% Y", "family": "dipole layers between amorphous silica and largely crystalline hafnia", "design": {"dopant": "Be", "codopant": "Y", "share": 50}, "added_cations_1e14_per_cm2": {"Be": 3.63, "Y": 3.63}, "method": "Learned potentials made this structure. NEP89 quenched the two films, and PET-MAD relaxed them, and then, with every mass set to 25 u, melted the middle of the stack at 5000 K, held it at 3200 K for 4.5 ps, cooled it to 1400 K in 9 ps and then to 100 K, and relaxed it. r²SCAN at 500 eV (PAW, Γ point, dipole correction) then relaxed it for up to 12 steps, towards 0.12 eV/Å. Atoms tagged 0 stayed where the potentials put them, and those tagged 2 moved as one body. The undoped stacks' and crystalline oxides' values were calculated beforehand in the DFT code, with the same PAW files. A threshold shift is the vacuum step of a blank, which is the same stack with a layer of HfO₂, less this stack's.", "check_against_measurements": "This method missed its check: for six elements, differences between mean shifts were 0.32 V off, where 0.25 was allowed and predicting no change gives 0.44. That supports a large change's direction, and not its size. The other quantities are unchecked. No measured shift was compared for Be. Measured with Y alone, in other stacks: −0.14 V for 0.1 nm of its oxide, and −0.22 V for 0.7 nm (Zheng et al., IEEE Transactions on Electron Devices, 2022).", "limits": "There is no silicon channel, gate metal or fixed charge, and the layer was put at the interface by hand. The potentials have no explicit long-range electrostatics. PET-MAD's energies favour large dipoles more than r²SCAN's do, so it probably exaggerates differences between layers. The slab's free faces can set its gap. The melt's height is fixed by an assumed volume for each oxide, which the added thickness mostly repeats.", "note": "This is one small glass. Its step scatters from glass to glass by 0.6 to 1.2 V, depending on the layer, so only the mean of many is a prediction. A state's shares are as the DFT code divides it among the atoms, and another division would give other shares.", "zero_of_the_shifts": "The blank only adds HfO₂ to HfO₂, which should shift nothing, yet its vacuum step lies 0.26 ± 0.05 V from that of the stack with no layer, for an unknown cause. So the zero of these shifts is unsure by about that much, and those from the blank were mostly more negative than the measured ones. This layer's mean shift is negative from the blank and positive from the stack with no layer, so the calculation doesn't show which way it moves a threshold.", "threshold_shift_of_all_cells_V": {"mean": -0.148, "standard_error": 0.07, "cells": 128, "mean_from_the_stack_with_no_layer": 0.117}, "r2SCAN": {"vacuum_step_hafnia_less_silica_eV": -0.494, "slab_gap_eV": 4.28, "highest_filled_state_shares": {"O": 0.95, "Si": 0.0, "Hf": 0.05, "Y": 0.0, "Be": 0.0}, "lowest_empty_state_shares": {"O": 0.42, "Si": 0.0, "Hf": 0.56, "Y": 0.01, "Be": 0.01}, "threshold_shift_V": -0.871, "largest_force_left_eV_per_angstrom": 0.075, "dopants": {"Be": {"effective_coordination_number": 3.16, "oxygen_bond_angstrom": 1.57, "share_of_its_oxygens_on_Si": 0.42, "share_of_its_oxygens_on_Hf": 0.5}, "Y": {"effective_coordination_number": 5.44, "oxygen_bond_angstrom": 2.282, "share_of_its_oxygens_on_Si": 0.63, "share_of_its_oxygens_on_Hf": 0.53}}, "Si_O_Si_bridges": 40, "oxygens_on_one_Si": 16, "O_O_bonds": 0}, "structure_from_the_learned_potentials": {"cell_angstrom": [10.5, 10.5, 28.0], "elements": "O O O O O Si Si O Si Si Si Si O O O O O O Si O O O Si O Si Si O Si Si O O O O O O Si O O O O Si O O O O Si Si Si O O O Si Si Si O O O O O O O Si O O O Si O O Si Si O O Hf O O O Hf Hf O O O O Hf O O Hf O O Hf O Hf O O O Hf O O O O O Hf Hf O O O O O O O Hf O O O O O O O Hf Hf Hf Hf O O O O O Hf O O Hf Hf O O Hf Hf O O Hf Hf O Hf Hf O O Y O Be O O O O O Be O O Be Be O O Y Y Y", "tags": "000111011101001011000011101100111010001100010100101011000010011110001111122112112121112111222211122221122222211211121122211122222212112112111221111111111111111111", "positions_angstrom": [[0.65, 7.372, 8.459], [7.923, 1.244, 8.687], [8.606, 9.774, 5.674], [0.822, 0.041, 13.467], [0.616, 9.274, 10.225], [7.58, 6.982, 9.829], [7.054, 9.508, 6.117], [7.661, 1.15, 11.404], [7.964, 2.858, 9.045], [5.357, 7.631, 11.534], [3.577, 5.791, 7.049], [3.88, 8.264, 13.875], [9.646, 9.429, 7.982], [1.666, 3.479, 5.122], [9.044, 7.729, 10.006], [0.365, 2.667, 7.22], [9.08, 2.57, 12.895], [1.985, 6.59, 10.847], [6.63, 6.561, 6.852], [2.725, 1.775, 6.744], [2.504, 6.864, 6.45], [7.392, 6.573, 8.297], [1.871, 1.074, 12.802], [2.216, 0.655, 11.251], [7.268, 2.701, 15.655], [6.426, 0.661, 8.425], [5.622, 0.593, 9.838], [9.074, 2.009, 11.409], [10.016, 9.482, 6.414], [9.395, 3.806, 5.35], [9.028, 3.153, 10.215], [7.621, 5.739, 10.828], [3.262, 1.156, 13.587], [0.58, 0.2, 6.231], [6.63, 8.122, 10.6], [1.262, 1.297, 7.234], [8.175, 3.65, 7.663], [7.003, 2.709, 5.423], [6.521, 3.041, 9.916], [4.524, 6.75, 10.417], [0.353, 3.848, 6.074], [1.536, 0.612, 8.662], [5.041, 6.431, 7.141], [3.944, 2.356, 16.191], [3.737, 4.37, 6.304], [1.634, 6.7, 12.448], [5.783, 1.675, 5.733], [3.136, 2.977, 5.738], [7.646, 4.016, 14.766], [4.432, 2.27, 5.006], [2.966, 6.992, 13.34], [7.929, 3.869, 6.076], [3.186, 5.762, 10.099], [1.043, 0.337, 10.202], [6.676, 9.743, 7.69], [6.801, 7.912, 5.947], [5.627, 1.62, 7.367], [6.175, 0.134, 5.291], [6.002, 6.606, 12.642], [0.434, 5.36, 6.69], [0.163, 8.031, 5.997], [10.229, 8.47, 9.165], [10.26, 1.09, 10.83], [6.432, 1.217, 19.322], [0.402, 7.725, 12.778], [0.928, 6.899, 6.903], [2.892, 5.455, 8.481], [7.207, 5.324, 5.966], [6.207, 1.673, 10.912], [1.223, 3.927, 13.752], [3.644, 4.426, 10.826], [5.079, 4.303, 13.822], [9.758, 1.962, 17.697], [1.657, 0.001, 20.982], [10.402, 8.106, 22.992], [6.886, 6.008, 19.353], [2.604, 3.859, 16.81], [3.405, 1.417, 21.465], [10.02, 9.227, 15.079], [6.475, 2.998, 16.993], [6.906, 0.047, 22.936], [0.67, 3.447, 17.016], [10.403, 6.666, 21.468], [6.408, 1.616, 14.73], [5.356, 2.29, 12.1], [8.763, 5.484, 18.745], [5.153, 7.78, 21.178], [2.413, 5.737, 17.227], [1.397, 9.483, 15.906], [0.998, 0.656, 16.979], [5.154, 9.254, 22.567], [8.665, 5.252, 20.982], [3.404, 0.048, 22.938], [8.651, 7.778, 21.18], [4.968, 5.643, 18.761], [2.482, 3.933, 14.769], [8.754, 1.984, 15.738], [6.9, 8.106, 22.994], [5.154, 2.532, 21.175], [6.905, 5.296, 22.937], [5.154, 4.003, 22.565], [1.61, 7.212, 18.365], [8.519, 7.64, 17.952], [10.407, 5.297, 22.942], [3.404, 5.298, 22.94], [3.405, 8.108, 22.992], [8.665, 0.0, 20.982], [1.656, 5.25, 20.983], [10.406, 0.046, 22.94], [9.17, 7.554, 16.073], [10.338, 4.078, 14.65], [8.654, 2.529, 21.18], [0.681, 7.662, 16.557], [0.238, 9.038, 19.095], [5.586, 6.589, 17.077], [1.653, 7.779, 21.181], [1.275, 2.604, 12.842], [1.674, 0.075, 18.86], [3.402, 6.668, 21.467], [6.902, 6.667, 21.468], [1.654, 9.253, 22.567], [8.857, 3.538, 18.451], [4.181, 3.864, 18.288], [8.223, 6.729, 14.484], [5.159, 0.004, 20.982], [10.406, 2.856, 22.989], [8.654, 9.252, 22.567], [6.902, 2.858, 22.991], [1.657, 2.529, 21.178], [1.656, 4.002, 22.567], [8.738, 9.332, 19.074], [3.406, 2.857, 22.991], [6.553, 9.05, 18.944], [4.554, 2.429, 14.249], [6.903, 1.419, 21.466], [10.495, 6.361, 19.322], [0.14, 1.364, 19.375], [8.657, 4.002, 22.566], [5.888, 8.704, 16.981], [2.463, 9.042, 17.718], [5.021, 1.855, 17.97], [10.405, 1.416, 21.465], [5.155, 5.253, 20.981], [3.372, 1.212, 19.199], [8.639, 7.277, 12.46], [7.462, 8.98, 15.861], [5.862, 10.286, 19.549], [1.105, 5.218, 12.803], [9.406, 5.57, 16.737], [3.464, 6.819, 19.344], [4.564, 8.746, 12.412], [8.718, 0.228, 17.785], [10.411, 9.255, 13.316], [5.046, 7.923, 14.946], [2.875, 9.223, 14.664], [10.27, 4.455, 16.185], [9.0, 3.461, 14.124], [5.09, 10.477, 17.205], [8.854, 9.337, 12.864], [8.238, 0.045, 14.535], [6.151, 5.933, 14.839], [5.6, 4.539, 11.624]]}, "structure_after_r2SCAN": {"cell_angstrom": [10.5, 10.5, 28.0], "elements": "O O O O O Si Si O Si Si Si Si O O O O O O Si O O O Si O Si Si O Si Si O O O O O O Si O O O O Si O O O O Si Si Si O O O Si Si Si O O O O O O O Si O O O Si O O Si Si O O Hf O O O Hf Hf O O O O Hf O O Hf O O Hf O Hf O O O Hf O O O O O Hf Hf O O O O O O O Hf O O O O O O O Hf Hf Hf Hf O O O O O Hf O O Hf Hf O O Hf Hf O O Hf Hf O Hf Hf O O Y O Be O O O O O Be O O Be Be O O Y Y Y", "tags": "000111011101001011000011101100111010001100010100101011000010011110001111122112112121112111222211122221122222211211121122211122222212112112111221111111111111111111", "positions_angstrom": [[0.65, 7.372, 8.459], [7.923, 1.244, 8.687], [8.606, 9.774, 5.674], [1.099, -0.408, 13.48], [0.569, 9.282, 10.236], [7.647, 6.904, 9.828], [7.054, 9.508, 6.117], [7.96, 1.235, 11.417], [8.044, 2.842, 9.022], [5.52, 7.431, 11.587], [3.577, 5.791, 7.049], [4.116, 7.919, 13.932], [9.646, 9.429, 7.982], [1.666, 3.479, 5.122], [9.089, 7.671, 10.004], [0.365, 2.667, 7.22], [9.3, 3.144, 12.586], [2.078, 6.343, 10.885], [6.63, 6.561, 6.852], [2.725, 1.775, 6.744], [2.504, 6.864, 6.45], [7.392, 6.573, 8.297], [2.115, 0.661, 12.825], [2.388, 0.356, 11.229], [7.636, 2.255, 15.66], [6.426, 0.661, 8.425], [5.77, 0.536, 9.898], [9.315, 2.188, 11.329], [10.016, 9.482, 6.414], [9.395, 3.806, 5.35], [9.253, 3.151, 9.998], [7.718, 5.617, 10.757], [3.554, 0.796, 13.522], [0.58, 0.2, 6.231], [6.691, 8.011, 10.607], [1.262, 1.297, 7.234], [8.175, 3.65, 7.663], [7.003, 2.709, 5.423], [6.665, 3.001, 9.976], [4.628, 6.548, 10.518], [0.353, 3.848, 6.074], [1.536, 0.612, 8.662], [5.041, 6.431, 7.141], [4.373, 1.801, 16.155], [3.737, 4.37, 6.304], [1.81, 6.366, 12.498], [5.783, 1.675, 5.733], [3.136, 2.977, 5.738], [7.958, 3.636, 14.889], [4.432, 2.27, 5.006], [3.151, 6.729, 13.346], [7.929, 3.869, 6.076], [3.284, 5.586, 10.098], [1.141, 0.298, 10.222], [6.676, 9.743, 7.69], [6.801, 7.912, 5.947], [5.627, 1.62, 7.367], [6.175, 0.134, 5.291], [6.231, 6.404, 12.662], [0.434, 5.36, 6.69], [0.163, 8.031, 5.997], [10.226, 8.468, 9.162], [10.498, 1.198, 10.898], [6.918, 0.492, 19.242], [0.55, 7.345, 12.819], [0.928, 6.899, 6.903], [2.892, 5.455, 8.481], [7.207, 5.324, 5.966], [6.457, 1.586, 10.941], [1.548, 3.504, 13.774], [3.779, 4.205, 10.708], [5.361, 4.01, 13.845], [10.178, 1.286, 17.631], [2.133, -0.759, 20.916], [10.878, 7.346, 22.926], [7.336, 5.306, 19.282], [2.988, 3.196, 16.804], [3.881, 0.657, 21.4], [10.329, 8.648, 15.162], [6.874, 2.478, 17.051], [7.382, -0.712, 22.871], [1.055, 2.744, 16.961], [10.879, 5.906, 21.403], [6.74, 1.244, 14.698], [5.552, 2.113, 12.121], [9.217, 4.788, 18.737], [5.629, 7.02, 21.113], [2.779, 5.067, 17.169], [1.717, 8.876, 15.934], [1.455, 0.051, 16.981], [5.63, 8.494, 22.501], [9.141, 4.492, 20.917], [3.88, -0.712, 22.873], [9.127, 7.018, 21.115], [5.416, 4.897, 18.718], [2.846, 3.374, 14.753], [9.062, 1.448, 15.807], [7.376, 7.346, 22.929], [5.63, 1.772, 21.109], [7.381, 4.537, 22.872], [5.63, 3.243, 22.5], [2.052, 6.537, 18.318], [9.041, 6.954, 17.964], [10.883, 4.537, 22.876], [3.88, 4.538, 22.874], [3.881, 7.348, 22.927], [9.141, -0.76, 20.917], [2.132, 4.49, 20.917], [10.882, -0.714, 22.874], [9.593, 6.824, 16.045], [10.685, 3.675, 14.681], [9.13, 1.769, 21.114], [1.098, 6.99, 16.501], [0.696, 8.338, 18.99], [5.907, 5.88, 17.028], [2.129, 7.019, 21.116], [1.467, 2.17, 12.902], [2.136, -0.609, 18.826], [3.878, 5.908, 21.402], [7.378, 5.908, 21.403], [2.13, 8.493, 22.502], [9.334, 2.839, 18.451], [4.52, 3.157, 18.313], [8.706, 6.063, 14.348], [5.635, -0.755, 20.916], [10.882, 2.096, 22.924], [9.13, 8.492, 22.502], [7.378, 2.098, 22.926], [2.133, 1.769, 21.112], [2.132, 3.242, 22.501], [9.198, 8.676, 18.955], [3.882, 2.097, 22.926], [6.95, 8.361, 18.839], [4.862, 2.068, 14.186], [7.379, 0.659, 21.401], [10.983, 5.631, 19.271], [0.484, 0.562, 19.316], [9.133, 3.242, 22.501], [6.077, 8.014, 16.99], [2.936, 8.376, 17.676], [5.479, 1.217, 17.904], [10.881, 0.656, 21.4], [5.631, 4.493, 20.915], [3.865, 0.467, 19.139], [8.824, 7.001, 12.437], [7.702, 7.988, 15.91], [6.328, 9.591, 19.5], [1.496, 4.828, 12.865], [9.784, 4.887, 16.742], [3.929, 6.1, 19.273], [4.789, 8.52, 12.533], [9.171, -0.567, 17.478], [10.575, 8.896, 13.46], [5.204, 7.426, 15.02], [3.205, 8.948, 14.721], [10.66, 3.787, 16.211], [9.254, 3.623, 14.007], [5.644, 9.928, 16.983], [8.979, 9.002, 13.127], [8.402, -0.613, 15.046], [6.508, 5.547, 14.828], [5.693, 4.385, 11.628]]}, "run_times": ["melt and quench of 2 cells with the learned potential PET-MAD, 64 runs (162 atoms): 2,547 to 5,842 s each on 4 vCPUs (AMD EPYC, Intel Xeon).", "r²SCAN relaxation, 128 runs (162 atoms): 96 to 943 s each on 16 vCPUs (AMD EPYC, Intel Xeon).", "HSE06 single point, 4 runs (162 atoms): 410 to 901 s each on 16 vCPUs (AMD EPYC, Intel Xeon)."]}